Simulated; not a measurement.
{"formula": "Ca3Rh3Zn8", "space_group": "Immm", "property": "optical response and colour of a metal", "method": {"name": "r²SCAN", "program": "dft", "known_error": "In our tests on 21 metals, its reflectance near 633 nm missed the measured one by 4 percentage points in the median, but by 19 to 28 in copper, TiN and AuAl₂, and in an earlier test by 38 in VN."}, "notes": ["The spectrum is that of independent particles, without local fields or spin–orbit coupling. The free electrons' damping isn't calculated, but taken as 0.1 eV. The transitions between bands are smeared by 0.1 eV, and their lifetimes, which would smooth peaks and dips, are left out.", "A reflectance is a flat surface's at normal incidence, and the colour is that of its mirror reflection in daylight. They and ε are means over polarisations. The film is free-standing and has that mean ε, and the sunlight is AM1.5G. The sphere is far smaller than the wavelength, and a value for a range is a mean over photon energy.", "The lowest plasmon is taken as the first energy at which ε₁ rises through zero with an ε₂ under 2, or under 5 if that zero is sharp. The strongest peak of energy loss can lie far higher. Over 8 eV ε₁ often grazes zero, so the plasmon can be many eV wide, and another zero could have counted. Its energy hasn't been tested against measurement."], "structure": {"cell": {"a": 4.25, "b": 9.541, "c": 12.359}, "sites": [["Ca", "2a", 0, 0, 0], ["Ca", "4i", 0, 0, 0.3294], ["Rh", "2d", 0.5, 0, 0.5], ["Rh", "4h", 0, 0.2198, 0.5], ["Zn", "8l", 0, 0.2778, 0.1167], ["Zn", "8l", 0, 0.3584, 0.3273]], "relaxed_in": "r²SCAN", "starting_structure": "a calculated one from the Alexandria database"}, "values": {"unscreened_plasma_energy_of_free_electrons_eV": 3.8, "least_unscreened_plasma_energy_over_polarisations_eV": 2.35, "polarisation_of_plasmon_and_onset": "along a", "lowest_plasmon_eV": 11.31, "interband_onset_eV": null, "reflectance_percent": {"450 nm": 61, "550 nm": 65, "633 nm": 65, "650 nm": 66}, "permittivity_at_633_nm": {"ε1": -10, "ε2": 18}, "interband_ε2": {"0.5 eV": 115, "0.75 eV": 67, "1 eV": 39, "1.25 eV": 29, "1.5 eV": 25, "2 eV": 17, "3 eV": 8.4, "5 eV": 3.7}, "plasmonic_quality_−ε1/ε2_at_633_nm": 0.56, "colour_CIELAB": {"L*": 84, "a*": 0, "b*": 3, "C*": 3}, "sunlight_absorbed_by_an_opaque_piece_percent": 31, "daylight_through_a_10_nm_film_percent": 27, "width_of_hyperbolic_range_eV": 0.0, "absorption_of_a_small_sphere_in_water_um2_per_um3": {"400 to 700 nm": 20, "700 to 1350 nm": 4.4}, "mean_interband_ε2_from_800_to_2500_nm": 50}, "ground_state": {"method": "r²SCAN", "program": "dft", "energy_above_hull_meV_per_atom": 70, "magnetic_order": "none"}, "notes_on_the_results": {"notes": ["The free electrons' plasma energy is 3.80 eV (4.9 along a, 2.4 along b and 3.7 along c). The plasmon is given for light polarised along a, where the crystal conducts best. That polarisation's ε₁ first rises through zero at 5.83 eV, but with an ε₂ of 3.7 that is too damped to count as a plasmon. With such a loss a zero counts only if its width is under a fifth of its energy, and this one's width is 3.30 eV. The lowest zero that is sharp, or has little loss, is the plasmon at 11.31 eV.", "For light polarised along a, the ε₂ of the transitions between bands is already over 1 at 0.3 eV, the lowest energy that is looked at, so no onset is given. A clear window, in which it stays under 1 just above the plasmon, is looked for only where the plasmon lies under 5 eV.", "At 633 nm, depending on the polarisation, it reflects 63% along a, 62% along b and 70% along c, a contrast of 8 points.", "The absorption of a small sphere of it in water has no strong, clear peak between 0.5 and 5 eV, but rises to 97 μm² per μm³ by 5 eV. The sphere's plasmon needs ε₁ near −3.5 and a small ε₂.", "From 0.3 eV, the lowest energy that is looked at, to 0.60 eV, ε₁ is negative for one polarisation and positive for another, and that is the widest of several such stretches. But to count as hyperbolic it has to be larger in size than ε₂ in both, and no such range is 0.05 eV wide. Within that stretch it comes nearest at 0.41 eV, where ε is −137 + 124i along a, 29 + 111i along b and −56 + 211i along c."]}, "run_times": {"this_property": ["r²SCAN single point with independent-particle optics (14 atoms, 288 k-points, 144-point k-mesh for the optics, 195 bands, k·p interpolation between the k-points): 3.7 min on 4 vCPUs (AMD EPYC)."]}}